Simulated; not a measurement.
{"material": "amorphous Sc₀.₉Al₀.₁O₁.₅ on monolayer MoS₂", "family": "amorphous insulators on monolayer channels", "design": {"channel": "MoS2", "host": "Sc", "guest": "Al", "share": 0.1, "nitrogen": 0}, "what": "one periodic stack of amorphous Sc₀.₉Al₀.₁O₁.₅ and monolayer MoS₂, with two interfaces", "formula": "Al5Mo12Sc43H8O76S24", "method": "A stack is periodic, with one perfect trigonal prismatic sheet of 12 formula units between the two faces of a film of the insulator. The film was melted and quenched alone by the learned potential PET-MAD, with every mass set to 25 u, and four hydrogens on each face, which extra anions balance (two H₂O in an oxide). Restraints kept it within 21 Å, the anions apart, and each hydrogen on an anion near its face. That potential, with D3's dispersion, laid the sheet on the film and set the stack's height. Then r²SCAN+rVV10 relaxed its atoms for up to about eight steps at Γ, and r²SCAN at one other k-point lined up the sheet and the film's middle by the potentials at their atoms. The insulator's edges are medians over 6 cells of the glass alone, which PET-MAD quenched and r²SCAN relaxed. They are from PBE0 with 1/ε∞ of exact exchange, in one snapshot of PET-MAD's zero-point and 300 K vibrations. The sheet is cut from the 2H crystal, as r²SCAN+rVV10 relaxes that. Its edges are the free sheet's in HSE06, each moved as spin–orbit coupling moves r²SCAN's. The code is our DFT code, but for the crystal, the spin–orbit shifts and the glass's ε∞, which are VASP's.", "check_against_measurements": {"summary": "This method failed its check, against 20 barriers for holes by photoemission on MoS₂ and WS₂ of one or more layers. A change of insulator was 1.31 eV off (root mean square), where 0.5 was allowed and predicting no change gives 1.28. The values were 1.0 eV off, and the worst, one each of TiO₂ and ZnO, 2.5 eV. Three changes of channel on silica were 0.95 eV off, against 0.57. Six conduction edges by internal photoemission were from 0.4 eV too low to 1.4 eV too high. These figures are from before hydrogen was tethered to the anions in the melt. The channel's gap, which the barrier for electrons subtracts, is unchecked, as are the density, the permittivity and the bonds.", "properties": {}}, "caveats": ["The barriers rest on the dipoles of the film's faces, which the potential and the assumed amount of hydrogen set, and the standard errors leave that out. The potential feels no long-range field, and nothing keeps a film unpolarised. So a stack's barriers are for the film's middle, between faces whose own can differ by 2 eV. An insulator that is grown on a sheet may meet it quite differently, and its screening of the sheet's gap isn't included.", "A stack has a gap if r²SCAN gives it over 0.3 eV at its one k-point. The others are averaged in, and the mean is unsound if they are the majority.", "By our own rule, a cell is partly crystallised if its cations' strongest Bragg peak is over half a perfect crystal's. Glassy ones have 0.15 to 0.4 of it, and some lie between.", "The hybrid's gaps of these glasses can miss those of real films by about 2 eV either way. Silica's is 9.9 eV against a measured 8.9 (Afanas'ev and Stesmans, 2000).", "The quick quench leaves defects in some films, such as molecules of water, or silicon with under four anions."], "this_stack": {"electron_barrier_ev": 3.196, "hole_barrier_ev": 0.675, "r2scan_gap_at_one_k_point_ev": 1.694}, "mean_of_all_stacks": {"electron_barrier_ev": 2.825, "hole_barrier_ev": 1.046, "percent_with_a_gap": 100.0}, "partly_crystallised": false, "strongest_bragg_peak_of_the_cations": 0.215, "closest_pair_across_without_hydrogen": {"atoms": "S–O", "angstrom": 2.99}, "hydrogens_on_no_anion": 0, "quench_ps": 15.3, "structure_from_learned_potential": {"lattice_angstrom": [[11.0, 0.0, 0.0], [-5.5, 9.526, 0.0], [0.0, 0.0, 24.363]], "sites_fractional": [["Mo", 0.1764, 0.666, 0.0683], ["S", 0.8428, 0.333, 0.0032], ["S", 0.8429, 0.333, 0.131], ["Mo", 0.3421, 0.9983, 0.0676], ["S", 0.0112, 0.667, 0.0042], ["S", 0.0099, 0.6664, 0.1322], ["Mo", 0.1779, 0.1665, 0.0666], ["S", 0.8443, 0.833, 0.0034], ["S", 0.8438, 0.8336, 0.1318], ["Mo", 0.3422, 0.4989, 0.0671], ["S", 0.0096, 0.1664, 0.0034], ["S", 0.0112, 0.1669, 0.129], ["Mo", 0.509, 0.8319, 0.068], ["S", 0.1761, 0.5007, 0.0035], ["S", 0.1761, 0.4987, 0.1316], ["Mo", 0.5074, 0.3319, 0.0665], ["S", 0.1763, 0.9982, 0.0035], ["S", 0.1766, 0.0006, 0.1312], ["Mo", 0.6766, 0.6685, 0.0671], ["S", 0.3426, 0.3335, 0.0026], ["S", 0.343, 0.3331, 0.1306], ["Mo", 0.8432, 0.9982, 0.0671], ["S", 0.509, 0.6668, 0.0035], ["S", 0.5085, 0.6651, 0.1313], ["Mo", 0.6767, 0.166, 0.0674], ["S", 0.3427, 0.832, 0.0044], ["S", 0.3433, 0.8329, 0.1323], ["Mo", 0.8451, 0.4998, 0.0674], ["S", 0.5089, 0.1647, 0.0033], ["S", 0.5084, 0.1668, 0.1304], ["Mo", 0.0099, 0.8327, 0.0679], ["S", 0.6775, 0.5005, 0.0043], ["S", 0.6757, 0.5003, 0.1287], ["Mo", 0.0096, 0.3342, 0.067], ["S", 0.6757, 0.9982, 0.0038], ["S", 0.6777, 0.9982, 0.1312], ["O", 0.449, 0.1464, 0.5569], ["Al", 0.0849, 0.3536, 0.2788], ["Sc", 0.0975, 0.726, 0.5012], ["Sc", 0.2122, 0.2719, 0.6358], ["O", 0.6623, 0.147, 0.2373], ["Sc", 0.747, 0.0269, 0.2667], ["O", 0.6418, 0.1894, 0.4518], ["O", 0.9376, 0.6161, 0.8145], ["O", 0.9682, 0.1662, 0.2538], ["O", 0.6358, 0.5277, 0.556], ["Sc", 0.0743, 0.6186, 0.2879], ["O", 0.5346, 0.5838, 0.7827], ["O", 0.2426, 0.3395, 0.2604], ["Sc", 0.2427, 0.0337, 0.5731], ["O", 0.7882, 0.0979, 0.5425], ["Sc", 0.6543, 0.576, 0.4688], ["O", 0.4708, 0.3644, 0.4676], ["O", 0.1809, 0.515, 0.772], ["Sc", 0.7924, 0.6157, 0.6858], ["O", 0.277, 0.6812, 0.4993], ["O", 0.4325, 0.359, 0.6347], ["O", 0.0557, 0.1911, 0.7006], ["Sc", 0.0546, 0.9665, 0.4347], ["O", 0.1541, 0.0013, 0.3497], ["Sc", 0.0846, 0.4467, 0.4174], ["O", 0.3938, 0.8032, 0.3927], ["Sc", 0.4572, 0.3349, 0.5548], ["O", 0.3778, 0.486, 0.541], ["O", 0.6799, 0.4353, 0.2503], ["Sc", 0.5944, 0.0363, 0.3801], ["O", 0.2775, 0.8121, 0.6814], ["Sc", 0.6872, 0.8061, 0.3617], ["Sc", 0.7279, 0.5551, 0.8098], ["O", 0.9807, 0.5275, 0.4625], ["O", 0.5099, 0.6277, 0.3227], ["O", 0.7839, 0.1609, 0.3312], ["Al", 0.4601, 0.9278, 0.6883], ["O", 0.7838, 0.3376, 0.5417], ["O", 0.2093, 0.0717, 0.6529], ["O", 0.4873, 0.09, 0.7154], ["O", 0.8341, 0.3136, 0.7546], ["Sc", 0.9032, 0.6026, 0.3955], ["O", 0.7898, 0.1875, 0.6608], ["O", 0.7867, 0.4436, 0.6441], ["O", 0.0776, 0.3246, 0.5963], ["O", 0.7276, 0.9751, 0.7881], ["Sc", 0.6634, 0.8025, 0.7481], ["O", 0.12, 0.3769, 0.4952], ["O", 0.4562, 0.3687, 0.352], ["Al", 0.8148, 0.3522, 0.4679], ["O", 0.3618, 0.6545, 0.612], ["O", 0.8951, 0.9633, 0.4881], ["Sc", 0.999, 0.5091, 0.7591], ["O", 0.0884, 0.3136, 0.3511], ["Sc", 0.476, 0.4351, 0.7135], ["O", 0.9683, 0.4164, 0.257], ["O", 0.6587, 0.4354, 0.738], ["Sc", 0.2066, 0.5121, 0.5558], ["O", 0.9057, 0.9333, 0.3776], ["O", 0.684, 0.8103, 0.5695], ["O", 0.6232, 0.5071, 0.876], ["O", 0.0779, 0.5187, 0.6742], ["O", 0.7306, 0.4512, 0.4481], ["Sc", 0.9315, 0.3705, 0.6227], ["O", 0.2005, 0.8766, 0.7939], ["Sc", 0.6898, 0.9091, 0.4921], ["O", 0.729, 0.6466, 0.3865], ["Sc", 0.8213, 0.5312, 0.5638], ["Sc", 0.634, 0.5164, 0.3188], ["Sc", 0.6798, 0.2749, 0.7023], ["O", 0.9181, 0.7375, 0.6197], ["O", 0.0991, 0.7968, 0.4225], ["O", 0.223, 0.8369, 0.575], ["Sc", 0.0954, 0.7042, 0.6416], ["Sc", 0.5317, 0.6177, 0.5992], ["Sc", 0.7717, 0.323, 0.2852], ["O", 0.7972, 0.9434, 0.6893], ["O", 0.008, 0.2095, 0.8069], ["O", 0.1014, 0.9253, 0.5148], ["Al", 0.0088, 0.7815, 0.7737], ["O", 0.9445, 0.6978, 0.3105], ["Sc", 0.0049, 0.1674, 0.5261], ["Sc", 0.2794, 0.0584, 0.7348], ["O", 0.3249, 0.2539, 0.7553], ["Sc", 0.5474, 0.288, 0.4058], ["O", 0.6151, 0.628, 0.6746], ["Sc", 0.3269, 0.441, 0.3371], ["O", 0.2555, 0.8062, 0.296], ["O", 0.2336, 0.2134, 0.55], ["O", 0.0263, 0.5393, 0.3603], ["O", 0.8164, 0.7331, 0.7616], ["O", 0.8698, 0.6834, 0.5035], ["O", 0.4442, 0.0873, 0.3753], ["Sc", 0.2798, 0.3509, 0.471], ["Sc", 0.2619, 0.9079, 0.3653], ["Sc", 0.9965, 0.9891, 0.6773], ["O", 0.9656, 0.0317, 0.5966], ["O", 0.2289, 0.5447, 0.2922], ["Sc", 0.7496, 0.0035, 0.6177], ["Sc", 0.853, 0.1301, 0.7441], ["Sc", 0.9759, 0.8906, 0.3083], ["O", 0.5439, 0.9651, 0.6217], ["O", 0.5796, 0.9069, 0.3132], ["O", 0.4862, 0.7975, 0.7199], ["Sc", 0.293, 0.6232, 0.7017], ["O", 0.0314, 0.5682, 0.5729], ["O", 0.2968, 0.4418, 0.6931], ["Al", 0.3952, 0.6922, 0.4458], ["Sc", 0.3959, 0.8268, 0.5691], ["Sc", 0.6148, 0.1306, 0.5314], ["O", 0.9931, 0.6748, 0.715], ["O", 0.0674, 0.9534, 0.7454], ["O", 0.5655, 0.7108, 0.4561], ["O", 0.3046, 0.5152, 0.4154], ["O", 0.7147, 0.9713, 0.4129], ["Sc", 0.3903, 0.7363, 0.3131], ["O", 0.7897, 0.871, 0.2835], ["Sc", 0.9248, 0.1382, 0.3882], ["Sc", 0.1802, 0.3237, 0.7605], ["O", 0.1129, 0.1705, 0.4425], ["O", 0.7149, 0.3958, 0.3496], ["Sc", 0.9001, 0.8481, 0.5525], ["O", 0.9026, 0.2679, 0.4367], ["O", 0.5182, 0.9276, 0.5057], ["H", 0.9964, 0.1581, 0.2168], ["H", 0.2301, 0.247, 0.2567], ["H", 0.6756, 0.4549, 0.2119], ["H", 0.5996, 0.1386, 0.2081], ["H", 0.494, 0.5648, 0.819], ["H", 0.2462, 0.833, 0.8121], ["H", 0.9643, 0.1611, 0.8402], ["H", 0.6208, 0.4911, 0.9147]]}, "structure_after_r2scan": {"lattice_angstrom": [[11.0, 0.0, 0.0], [-5.5, 9.526, 0.0], [0.0, 0.0, 24.363]], "sites_fractional": [["Mo", 0.2197, 0.6529, 0.0604], ["S", 0.8866, 0.3196, 0.9957], ["S", 0.8857, 0.319, 0.1243], ["Mo", 0.3853, 0.9855, 0.0592], ["S", 0.0534, 0.6528, 0.996], ["S", 0.0529, 0.6531, 0.1245], ["Mo", 0.2203, 0.1531, 0.0595], ["S", 0.8862, 0.8201, 0.9956], ["S", 0.8861, 0.8193, 0.1242], ["Mo", 0.3862, 0.4865, 0.0599], ["S", 0.0524, 0.153, 0.9959], ["S", 0.0542, 0.153, 0.1236], ["Mo", 0.5528, 0.8194, 0.0604], ["S", 0.2193, 0.4865, 0.996], ["S", 0.2196, 0.4862, 0.1245], ["Mo", 0.5523, 0.32, 0.0588], ["S", 0.2186, 0.9856, 0.9953], ["S", 0.2197, 0.9863, 0.1237], ["Mo", 0.7196, 0.6538, 0.0596], ["S", 0.3855, 0.3204, 0.9951], ["S", 0.3868, 0.3197, 0.1237], ["Mo", 0.8861, 0.986, 0.0602], ["S", 0.5527, 0.6535, 0.9957], ["S", 0.5528, 0.6525, 0.1243], ["Mo", 0.7198, 0.1534, 0.0599], ["S", 0.3862, 0.8184, 0.9959], ["S", 0.3862, 0.8204, 0.1243], ["Mo", 0.8872, 0.4859, 0.0601], ["S", 0.5529, 0.1526, 0.995], ["S", 0.5508, 0.1533, 0.1221], ["Mo", 0.0525, 0.8194, 0.0599], ["S", 0.7219, 0.4877, 0.9959], ["S", 0.7192, 0.4862, 0.1226], ["Mo", 0.0527, 0.3199, 0.0601], ["S", 0.7195, 0.9859, 0.9962], ["S", 0.7198, 0.9871, 0.1246], ["O", 0.4373, 0.1521, 0.5582], ["Al", 0.0758, 0.36, 0.2797], ["Sc", 0.0842, 0.7303, 0.5048], ["Sc", 0.1942, 0.2723, 0.6391], ["O", 0.6626, 0.1547, 0.234], ["Sc", 0.7402, 0.0329, 0.2688], ["O", 0.6315, 0.1927, 0.4521], ["O", 0.9192, 0.6182, 0.8181], ["O", 0.9578, 0.1782, 0.2506], ["O", 0.6235, 0.5315, 0.5582], ["Sc", 0.0648, 0.624, 0.2911], ["O", 0.5252, 0.5888, 0.7855], ["O", 0.2332, 0.3434, 0.2613], ["Sc", 0.2316, 0.038, 0.5756], ["O", 0.7735, 0.0998, 0.5435], ["Sc", 0.6397, 0.5793, 0.4712], ["O", 0.4592, 0.3702, 0.4691], ["O", 0.1694, 0.519, 0.7751], ["Sc", 0.7809, 0.6222, 0.6881], ["O", 0.2643, 0.6839, 0.5007], ["O", 0.4181, 0.3641, 0.6368], ["O", 0.0427, 0.1935, 0.703], ["Sc", 0.0429, 0.9697, 0.4383], ["O", 0.1435, 0.0044, 0.3518], ["Sc", 0.0742, 0.4508, 0.4199], ["O", 0.3852, 0.8083, 0.3941], ["Sc", 0.4425, 0.3393, 0.5574], ["O", 0.3663, 0.4912, 0.5425], ["O", 0.6654, 0.4352, 0.2513], ["Sc", 0.5849, 0.0415, 0.3818], ["O", 0.2645, 0.8224, 0.6854], ["Sc", 0.6772, 0.8098, 0.3651], ["Sc", 0.7114, 0.5579, 0.8116], ["O", 0.9674, 0.5286, 0.4653], ["O", 0.5014, 0.6336, 0.3243], ["O", 0.7756, 0.1668, 0.3324], ["Al", 0.4479, 0.9337, 0.6901], ["O", 0.772, 0.3353, 0.5429], ["O", 0.1961, 0.0757, 0.6549], ["O", 0.4765, 0.0968, 0.7166], ["O", 0.824, 0.3194, 0.7557], ["Sc", 0.8918, 0.6052, 0.3987], ["O", 0.7772, 0.1931, 0.6625], ["O", 0.7764, 0.4527, 0.645], ["O", 0.0654, 0.3311, 0.5986], ["O", 0.7205, 0.9803, 0.7905], ["Sc", 0.651, 0.808, 0.7499], ["O", 0.1088, 0.3813, 0.4973], ["O", 0.4489, 0.3754, 0.353], ["Al", 0.803, 0.3524, 0.4691], ["O", 0.3487, 0.6588, 0.6144], ["O", 0.8846, 0.9682, 0.4908], ["Sc", 0.9871, 0.5139, 0.7634], ["O", 0.0774, 0.318, 0.3517], ["Sc", 0.4624, 0.4387, 0.7151], ["O", 0.9578, 0.4233, 0.2592], ["O", 0.6479, 0.4416, 0.74], ["Sc", 0.1955, 0.517, 0.5578], ["O", 0.8944, 0.9337, 0.3811], ["O", 0.6725, 0.8143, 0.5712], ["O", 0.5993, 0.493, 0.8787], ["O", 0.0682, 0.5272, 0.6773], ["O", 0.7191, 0.4548, 0.4522], ["Sc", 0.9233, 0.3795, 0.6272], ["O", 0.1828, 0.8784, 0.7985], ["Sc", 0.6791, 0.9141, 0.4942], ["O", 0.7185, 0.6497, 0.3891], ["Sc", 0.8047, 0.5235, 0.5622], ["Sc", 0.6268, 0.5234, 0.3205], ["Sc", 0.6683, 0.2808, 0.7043], ["O", 0.9201, 0.7725, 0.6297], ["O", 0.0853, 0.7993, 0.4251], ["O", 0.2126, 0.8414, 0.5776], ["Sc", 0.0837, 0.7137, 0.6452], ["Sc", 0.5192, 0.6219, 0.6014], ["Sc", 0.7617, 0.3265, 0.2875], ["O", 0.7844, 0.9482, 0.6911], ["O", 0.9951, 0.2172, 0.8105], ["O", 0.0894, 0.9291, 0.5175], ["Al", 0.9939, 0.7842, 0.7768], ["O", 0.9292, 0.6967, 0.3122], ["Sc", 0.9903, 0.173, 0.5285], ["Sc", 0.265, 0.0592, 0.7358], ["O", 0.3118, 0.2565, 0.7564], ["Sc", 0.5367, 0.2934, 0.4076], ["O", 0.603, 0.6328, 0.6766], ["Sc", 0.3176, 0.4461, 0.3386], ["O", 0.2456, 0.8112, 0.2983], ["O", 0.2202, 0.2172, 0.5516], ["O", 0.0195, 0.5468, 0.3636], ["O", 0.8027, 0.7375, 0.7639], ["O", 0.8604, 0.6881, 0.5079], ["O", 0.4343, 0.0922, 0.3766], ["Sc", 0.2667, 0.3532, 0.4732], ["Sc", 0.2518, 0.9117, 0.3681], ["Sc", 0.9794, 0.9796, 0.677], ["O", 0.9532, 0.0417, 0.5987], ["O", 0.2197, 0.5496, 0.2931], ["Sc", 0.7382, 0.0105, 0.6199], ["Sc", 0.8438, 0.1353, 0.745], ["Sc", 0.9649, 0.891, 0.3123], ["O", 0.5305, 0.9689, 0.6232], ["O", 0.5694, 0.9141, 0.3136], ["O", 0.4737, 0.8034, 0.7218], ["Sc", 0.2798, 0.6272, 0.7049], ["O", 0.0167, 0.576, 0.5761], ["O", 0.2833, 0.4458, 0.6961], ["Al", 0.3838, 0.6962, 0.4473], ["Sc", 0.3839, 0.8297, 0.5705], ["Sc", 0.6001, 0.1322, 0.5323], ["O", 0.9785, 0.675, 0.7188], ["O", 0.0543, 0.955, 0.7467], ["O", 0.5547, 0.7155, 0.4568], ["O", 0.2935, 0.5191, 0.4169], ["O", 0.7055, 0.9764, 0.4144], ["Sc", 0.3819, 0.742, 0.3146], ["O", 0.784, 0.8796, 0.286], ["Sc", 0.9171, 0.1422, 0.3904], ["Sc", 0.1667, 0.3245, 0.7629], ["O", 0.1001, 0.1746, 0.4433], ["O", 0.7076, 0.4024, 0.352], ["Sc", 0.8875, 0.8535, 0.5559], ["O", 0.8928, 0.2702, 0.4388], ["O", 0.5055, 0.9301, 0.5063], ["H", 0.9992, 0.1621, 0.2185], ["H", 0.2221, 0.2509, 0.2595], ["H", 0.6671, 0.4547, 0.2128], ["H", 0.5747, 0.131, 0.2171], ["H", 0.4728, 0.5661, 0.8193], ["H", 0.2281, 0.8344, 0.8169], ["H", 0.949, 0.1498, 0.8392], ["H", 0.5919, 0.4263, 0.9057]]}, "definitions": "The barrier for holes is the channel's valence edge less the insulator's, and that for electrons is the insulator's conduction edge less the channel's. By our own rule, the glass's valence edge passes over one filled level for every 20 anions, which in oxides usually puts it 0.2 to 0.7 eV under the highest, and with nitrogen can put it further. Its conduction edge passes over up to as many empty levels that are spread over fewer than ten atoms.", "run_times": ["r²SCAN and HSE06 on the channel in our DFT code, 2 runs (3 to 12 atoms): 8 to 30 s each on 16 vCPUs (AMD EPYC, Intel Xeon).", "melt, quench and vibrations of the glass with PET-MAD, 6 runs (105 atoms): 1,690 to 1,758 s each on 4 vCPUs (AMD EPYC).", "r²SCAN relaxation of the glass in our DFT code, 6 runs (105 atoms): 90 to 302 s each on 16 vCPUs (AMD EPYC, Intel Xeon).", "levels of the glass in our DFT code, once with HSE06 and twice with dielectric-dependent PBE0, 6 runs (105 atoms): 228 to 776 s each on 16 vCPUs (AMD EPYC, Intel Xeon).", "melt and quench of the film with PET-MAD, 16 runs (132 atoms): 1,525 to 1,993 s each on 4 vCPUs (AMD EPYC).", "relaxation of the sheet on the film with PET-MAD and D3, 16 runs (168 atoms): 398 to 735 s each on 4 vCPUs (AMD EPYC).", "r²SCAN+rVV10 relaxation of the stack in our DFT code, 16 runs (168 atoms): 62 to 226 s each on 16 vCPUs (AMD EPYC, Intel Xeon)."]}